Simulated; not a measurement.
{"property": "core-level binding energies and their shifts (XPS)", "surface": "amorphous InGaZnO₄ with 6.9 OH per nm²", "species": "SiH3(NSi2H6) (trisilylamine), after a reaction on the surface. It is split into H8NSi3 (bonded to the surface's O) and H (bonded to the surface's Ga). Within the adsorbate 1 Si–H bond opened. Within the slab 1 Ga–O bond opened.", "structure_from": "r²SCAN+rVV10 in our DFT code relaxed it, after a search with a learned potential. That search was for the whole adsorbate and met this product on the way, so other products may lie lower, and the barrier to it wasn't calculated. In that functional it lies at -1.92 eV from the clean slab and the free adsorbate.", "series": ["Core levels of the products of the adsorption of the monoaminosilanes on amorphous InGaZnO₄ with 6.9 OH per nm², changing the amino group", "Core levels of the products of the adsorption of SiH3(NSi2H6) on hydroxylated amorphous oxides, changing the oxide"], "slab": "The slab was cut from a glass that the learned potential PET-MAD-S 1.6 quenched from the melt, and that r²SCAN+rVV10 relaxed to zero stress. Its lower part is held, and carries three split water molecules. That potential placed the water, and annealed the slab, and r²SCAN+rVV10 then chose among several forms. Here its cell has 55 O, 12 Zn, 12 In, 12 Ga, 23 H, 3 Si and N in all, on 1.16 nm², which makes 0.86 of the added species per nm². This is one patch of 1.2 nm² of one glass, whose sites differ from each other and from other patches'. The clean face is metastable, as a rearranged form of a slab of 105 atoms lies about 0.4 eV lower in r²SCAN+rVV10.", "definition": "A binding energy is the energy that takes one electron out of that atom's core shell, with the other electrons relaxed and the nuclei held, as in the main line of an X-ray photoelectron spectrum (XPS). It counts from the clean face's vacuum level, with the substrate's own lines held where they are on the clean face, as spectra are aligned in practice. A measured spectrum counts from the sample's Fermi level, and so lies several eV lower, so it's the distances between the lines here, the substrate's included, that compare with one. A shift is this line less the other, so that a positive one is a higher binding energy. Its initial-state part is the change in the depth of the shell's Kohn–Sham level without a hole, and its final-state part is the rest, which is negative where the hole is better screened. Satellites, multiplets and vibrations are left out.", "method": "Plane-wave PAW DFT in VASP 6.6.1, in r²SCAN, HSE06 and PBEsol, all on that one structure, with a cutoff of 450 eV, real-space projectors, Gaussian smearing of 0.05 eV, the Γ point, and the Coulomb kernel cut off across the vacuum. The PAW files are O, Zn, In_d, Ga_d, H, Si_GW and N_GW. Each energy is the difference of two self-consistent total energies, with and without the hole (ΔSCF). The hole is spherical and has no spin, and the rest of the core is frozen. The runs have no spin. The electron leaves the slab. Our own classical correction turns the thin slab, with a hole in every cell, into a thick solid with one hole. It treats the hole as a charge in a layered dielectric (after Komsa and Pasquarello, Phys. Rev. Lett. 110, 095505, 2013), whose permittivity is the slab's own answer to a field in r²SCAN. With a hole the bands' fillings are held, with few or no empty bands, so VASP's warnings of too few bands and of their order are expected. The energy is minimised until a step gains under 3 meV, or for at most 16 steps (twice, if those still gain over 30), in PBEsol from the ground state's orbitals, and then in each other functional from the last one's. That aims at the state which grows out of the ground state, though where the hole pulls an empty level down, electrons can drift into it. Charges are Bader's, from critic2, and count the hole's own. They're only a rough guide to a shift, since a hole makes its atom's basin swell, and the border between two atoms of one element moves easily. So a species' gain of Bader electrons overstates what the hole draws from the slab, most of all where its atom is bonded to the surface. A bond here is a distance within about 0.4 Å of the sum of two covalent radii. For H that is 0.3 Å, so a line's fragment may be named without an H that bridges to the surface.", "scale": "The calculation gives only differences, so each functional is made to match one measured line of each element, which no shift depends on: Si 2p3/2 at 107.1 eV in SiH4 gas (our estimate from the 107.3 eV that Ozaki et al., 2016 give for Si 2p, which we take for the doublet's centre); N 1s at 405.52 eV in NH3 gas (as given by Jana and Herbert, 2023); O 1s at 539.9 eV in H2O gas (as given by Ozaki et al., 2016); Ga 2p3/2 at 1116.4 eV from the Fermi level in gallium (as given by the X-Ray Data Booklet), with HSE06 made to match r²SCAN on GaMe3 gas instead; In 3d5/2 at 443.9 eV from the Fermi level in indium (as given by the X-Ray Data Booklet), with HSE06 made to match r²SCAN on InMe3 gas instead; Zn 2p3/2 at 1021.8 eV from the Fermi level in zinc (as given by the X-Ray Data Booklet), with HSE06 made to match r²SCAN on ZnMe2 gas instead. ", "known_errors": "Our lab check was on OH, water and small molecules on oxides, half of them on TiO₂. r²SCAN missed 14 measured shifts between two lines of one element in one sample by 0.30 eV on average, or 11% of their mean size (HSE06 by 0.31 eV and PBEsol by 0.29 eV), and by 1.1 at most, and had the right sign in 14 of the 14 of 0.2 eV or more. It missed 4 distances between lines of unlike elements by 0.34 eV on average, or 0.16% (HSE06 by 0.26 eV and PBEsol by 0.53 eV), and by 0.5 at most. That met our own marks. It had no case like this one, with such a species on this sort of substrate, so these values' errors may be larger. The scale of Ga, In and Zn is set in a metallic crystal, and carries over to other materials less well. On such scales r²SCAN's binding energies of gases were off from measurements by -0.1 to +0.1 eV for Sn, -1.2 to -0.3 eV for Ti, -1.1 to -0.3 eV for Cr, +0.3 to +0.4 eV for Fe and +0.2 to +0.9 eV for Co (at most 0.3%), and no other element was tested. A distance between such a line and another element's has that error too, and shifts between like compounds should be surer. On the molecules by which we chose the PAW files, r²SCAN's shifts differed on average from those of all-electron PySCF, whose whole core relaxes, by 0.18 eV for Si (7%; 6 molecules; 0.11 eV in the final-state part alone), 0.04 eV for N (1%; 8 molecules; 0.02 eV in the final-state part alone), 0.03 eV for O (2%; 8 molecules; 0.05 eV in the final-state part alone), 0.04 eV for Ga (2%; 4 molecules; 0.29 eV in the final-state part alone), 0.04 eV for In (2%; 3 molecules; 0.08 eV in the final-state part alone) and 0.14 eV for Zn (6%; 3 molecules; 0.29 eV in the final-state part alone). In tests on a few insulators and semiconductors, a line moved by 0.03 eV on average and 0.16 at most with the holes twice as far apart, at the same coverage (21 holes, in PBEsol); by 0.03 eV on average and 0.10 at most with a thicker slab (9 holes, in PBEsol); by 0.01 eV on average and 0.08 at most with a finer k-mesh (15 holes, in PBEsol); by 0.03 eV on average and 0.13 at most with a cutoff of 600 eV and exact projectors (9 holes, in r²SCAN). Between our thin slabs of one compound, the distance of the substrate's own lines from each other varies by up to about 0.4 eV (0.7 in SrTiO₃). No shift of a surface species from a free molecule was checked against measurements, and such a one also has the error of the face's vacuum level. The lines are for this coverage, and include the field of the species in the other cells. In three PBEsol tests outside metals, a quarter of the coverage moved a line by 0.14 to 0.37 eV, or 14 to 27% of the species' change to the vacuum level. A line also depends on its structure: bonds 0.02 Å shorter moved one molecule's Hf 4f by 0.22 eV.", "substrate": {"about": "Its own lines are of a hole on one atom near the clean slab's middle, which is only 5 Å under its outermost atoms, moved by their initial-state shifts to the mean of that element's atoms there.", "binding_energy_eV": {"In 3d5/2": {"r²SCAN": 448.97, "HSE06": 449.05, "PBEsol": 448.82}, "Ga 2p3/2": {"r²SCAN": 1121.72, "HSE06": 1121.84, "PBEsol": 1121.49}, "Zn 2p3/2": {"r²SCAN": 1025.85, "HSE06": 1025.97, "PBEsol": 1025.75}, "O 1s": {"r²SCAN": 534.55, "HSE06": 534.54, "PBEsol": 534.64}}, "standard_deviation_of_those_atoms'_levels_in_r²SCAN_eV": {"In": 0.35, "Ga": 0.36, "Zn": 0.21, "O": 0.43}, "electronic_permittivity_in_the_slab's_middle_in_r²SCAN": 4.0, "change_of_the_vacuum_level_from_the_clean_face's_in_r²SCAN_eV": 0.24}, "lines": [{"line": "Si 2p3/2", "atom": "Si1", "which_is": "Si in H8NSi3, bonded to 2 H and N, and to O of the surface", "atoms_like_it_with_itself": 1, "bond_lengths_ang": {"H": [1.49, 1.49], "N": [1.73], "surface O": [1.64]}, "height_over_the_clean_face's_outermost_heavy_atom_ang": 0.9, "binding_energy_eV": {"r²SCAN": 106.22, "HSE06": 106.27, "PBEsol": 106.08}, "shifts": [{"from": "free SiH3(NSi2H6)'s Si bonded to 3 H and N", "eV": {"r²SCAN": -0.94, "HSE06": -0.88, "PBEsol": -1.03}, "initial-state_part_in_r²SCAN_eV": 0.14, "final-state_part_in_r²SCAN_eV": -1.08}], "in_r²SCAN": {"bader_charge_without_and_with_the_hole_e": [2.9, 2.52], "species'_gain_of_bader_electrons_with_the_hole": 0.27, "correction_for_the_hole's_images_already_included_eV": 3.08}}, {"line": "N 1s", "atom": "N2", "which_is": "N in H8NSi3, bonded to 3 Si", "atoms_like_it_with_itself": 1, "bond_lengths_ang": {"Si": [1.73, 1.74, 1.74]}, "height_over_the_clean_face's_outermost_heavy_atom_ang": 1.7, "binding_energy_eV": {"r²SCAN": 402.65, "HSE06": 402.69, "PBEsol": 402.75}, "shifts": [{"from": "free SiH3(NSi2H6)'s N bonded to 3 Si", "eV": {"r²SCAN": -1.22, "HSE06": -1.19, "PBEsol": -1.26}, "initial-state_part_in_r²SCAN_eV": -0.22, "final-state_part_in_r²SCAN_eV": -1.0}], "in_r²SCAN": {"bader_charge_without_and_with_the_hole_e": [-2.31, -1.73], "species'_gain_of_bader_electrons_with_the_hole": 0.12, "correction_for_the_hole's_images_already_included_eV": 3.2}}, {"line": "Si 2p3/2", "atom": "Si3", "which_is": "Si in H8NSi3, bonded to 3 H and N", "atoms_like_it_with_itself": 2, "bond_lengths_ang": {"H": [1.48, 1.48, 1.49], "N": [1.74]}, "height_over_the_clean_face's_outermost_heavy_atom_ang": 2.0, "binding_energy_eV": {"r²SCAN": 105.93, "HSE06": 105.97, "PBEsol": 105.85}, "shifts": [{"from": "free SiH3(NSi2H6)'s Si bonded to 3 H and N", "eV": {"r²SCAN": -1.23, "HSE06": -1.18, "PBEsol": -1.26}, "initial-state_part_in_r²SCAN_eV": -0.29, "final-state_part_in_r²SCAN_eV": -0.94}], "in_r²SCAN": {"bader_charge_without_and_with_the_hole_e": [2.73, 2.09], "species'_gain_of_bader_electrons_with_the_hole": 0.1, "range_of_the_like_atoms'_initial-state_shifts_from_this_one_eV": [0.0, 0.08], "correction_for_the_hole's_images_already_included_eV": 3.23}}, {"line": "O 1s", "atom": "O4", "which_is": "surface O bonded to Zn and Ga, and to Si of the species", "atoms_like_it_with_itself": 1, "bond_lengths_ang": {"Zn": [1.94], "Ga": [2.03], "species Si": [1.64]}, "height_over_the_clean_face's_outermost_heavy_atom_ang": -0.5, "binding_energy_eV": {"r²SCAN": 536.08, "HSE06": 536.05, "PBEsol": 536.13}, "shifts": [{"from": "the substrate's own line", "eV": {"r²SCAN": 1.53, "HSE06": 1.51, "PBEsol": 1.48}, "initial-state_part_in_r²SCAN_eV": 0.67, "final-state_part_in_r²SCAN_eV": 0.86}], "in_r²SCAN": {"bader_charge_without_and_with_the_hole_e": [-1.48, -0.88], "correction_for_the_hole's_images_already_included_eV": 2.92}}, {"line": "Ga 2p3/2", "atom": "Ga5", "which_is": "surface Ga bonded to H and 3 O", "atoms_like_it_with_itself": 1, "bond_lengths_ang": {"H": [1.54], "O": [1.84, 1.88, 1.96]}, "height_over_the_clean_face's_outermost_heavy_atom_ang": -0.9, "binding_energy_eV": {"r²SCAN": 1121.96, "HSE06": 1122.03, "PBEsol": 1121.75}, "shifts": [{"from": "the substrate's own line", "eV": {"r²SCAN": 0.24, "HSE06": 0.19, "PBEsol": 0.25}, "initial-state_part_in_r²SCAN_eV": -0.03, "final-state_part_in_r²SCAN_eV": 0.27}], "in_r²SCAN": {"bader_charge_without_and_with_the_hole_e": [1.64, 2.02], "correction_for_the_hole's_images_already_included_eV": 2.81}}], "agreement_of_the_functionals": {"shifts_whose_sign_they_agree_on": 5, "shifts_whose_sign_they_disagree_on": 0, "their_mean_span": "0.08 eV, or 8% of the shifts' mean size"}, "clean_face's_top_atoms'_binding_energies_in_r²SCAN_eV": ["O bonded to H, Ga and In, 2.7 Å deep: 535.99", "O bonded to H, Ga and In, 0.3 Å deep: 537.20", "Ga bonded to 4 O, 2.0 Å deep: 1121.90", "Ga bonded to 4 O, 2.5 Å deep: 1122.23", "O bonded to H and Ga, 0.0 Å deep: 536.09", "O bonded to H and Ga, 0.4 Å deep: 536.46", "O bonded to H and 2 Zn, 1.8 Å deep: 536.45", "O bonded to H, In and Zn, 0.5 Å deep: 535.83", "Ga bonded to 5 O, 1.8 Å deep: 1122.26"], "structure": {"about": "In Å, with z along the outward normal. The atoms with lines are numbered, and the rest of the species and the slab's nearest atoms follow.", "cell_ang": [[10.829, 0.0, 0.0], [0.318, 10.751, 0.0], [0.0, 0.0, 26.0]], "atoms": ["Si1 0.00 0.00 0.00", "N2 0.06 1.54 0.80", "Si3 1.60 2.26 1.15", "O4 -0.93 0.04 -1.35", "Ga5 -4.00 -0.65 -1.81", "H 1.41 -0.34 -0.34", "H -0.58 -0.99 0.94", "Si -1.32 2.04 1.73", "H 1.36 3.63 1.66", "H 2.33 1.50 2.21", "H 2.47 2.30 -0.04", "H -1.21 1.58 3.14", "H -1.44 3.52 1.74", "H -2.54 1.44 1.14", "H -3.79 -0.80 -0.29", "O -5.64 -1.26 -2.40", "O -3.58 1.03 -2.54", "H 2.34 1.93 -1.87", "Zn -1.78 1.63 -2.07", "O -2.68 -1.74 -2.75", "Ga -0.80 -1.45 -2.72", "H -0.82 -2.75 -0.55", "H -5.81 -0.93 -3.30", "H -2.77 3.32 -0.44", "H 0.69 0.51 -3.25", "O 0.20 -0.19 -3.73", "O -0.16 -2.59 -1.23", "O -6.05 2.66 -1.48", "O 1.87 1.86 -2.72", "H -6.17 3.60 -1.28", "O -2.02 3.31 -1.04", "H -0.01 4.47 -0.83", "H -8.02 -2.78 -1.53", "Ga -3.35 -3.36 -3.39", "O 0.75 4.65 -1.39", "Ga -4.84 2.38 -2.79", "O -4.59 -1.05 -5.21", "O -1.06 2.77 -3.53"]}, "run_times": ["the ground state of a slab in VASP, in PBEsol and then r²SCAN and then HSE06, with its answer to a field (118 atoms): 1,687 s on 16 vCPUs (AMD EPYC).", "a core hole of a slab in VASP, in PBEsol and then r²SCAN and then HSE06, 5 runs (118 atoms): 950 to 1,564 s each on 16 vCPUs (AMD EPYC, Intel Xeon)."]}